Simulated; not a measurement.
{"conductor": "CuAl2 (θ phase)", "boundary": "(101)[010] symmetric tilt boundary", "disorientation_deg": 77, "guest": "Zn in place of Al", "series": ["The resistance that guests add to the (101)[010] symmetric tilt boundary of CuAl2 (θ phase)", "The resistance that Zn adds to conductors' grain boundaries"], "method": "Landauer transmission at zero bias between two semi-infinite perfect crystals, from plane-wave PAW DFT in our DFT code, in r²SCAN, PBEsol and LAK (the meta-GGA of Lebeda, Aschebrock and Kümmel), all on one structure. The junction's potential comes from a slab of 81 atoms, with about 15 Å or more of each crystal, k-points that span 38 Å or more, a Gaussian smearing of 0.1 eV and no search for lower electronic states. Each crystal's potential comes from a bulk run of its own. The plane waves fade out smoothly around 450 eV in r²SCAN, 360 eV in PBEsol and 570 eV in LAK. The conductance per area, G, is averaged over the electrons' energies at 300 K, with the atoms at rest, and is summed over 2,603 inequivalent k-points in r²SCAN, which the program refined. With G₁ and G₂ the perfect crystals' ballistic conductances, the specific resistance is 1/G − (1/G₁ + 1/G₂)/2, a formula that takes the arriving electrons' directions to be randomised. 1 fΩ m² is 10⁻¹⁵ Ω m². Those sizes and methods are of the cell with 4.34 guests per nm². The clean boundary has the same cutoffs, in its own repeat.", "structure_found_by": "The clean boundary is flat, ordered and at 0 K. 2,770 trials on interatomic potentials, ranked by the learned potential PET-MAD, proposed its forms, at the crystal's own composition. r²SCAN relaxed the best in a periodic bicrystal, whose boundaries are about 13 Å apart, and this is the lowest that ended soundly, or the simplest that ties with it. It was then set between two perfect crystals at r²SCAN's lattice, which were held at the offset of that bicrystal's grains, and r²SCAN relaxed the 21 Å between them again, in a slab with about 7 Å or more of each. At 1.08 guests per nm², a learned potential proposed the guest's sites, r²SCAN relaxed 6 of them, and the lowest sound one was taken. Each denser cell starts from that site in a smaller repeat, with no new search, so it needn't be the lowest form at its coverage, and whether it would form wasn't calculated. Every cell was relaxed as a bicrystal with guests at one of its two boundaries, whose grains could part and slide, and then between perfect crystals as the clean one was. The guests are an ordered array, and not a random one. The dilute guest had no moment over 0.1 μB, so no cell has spin.", "tests": "On 15 ordered grain boundaries in 11 conductors, 25 Å of each crystal in the slab changed the resistance by at most 0.5%. Relaxing a region about 10 Å thicker around each of those boundaries changed its resistance by at most 2%. As a second code, SIESTA with TBtrans repeated 200 of our smaller ordered boundaries in PBEsol, on the same structures and by the same formula. Of those, 95 had a guest, and 183 were drawn at random. It gave no result on 2 more. Our DFT code's whole resistance differed from SIESTA's by a median 1.3%, and by at most 20%. In seven null tests, in which the guest was the host's own atom in a shaken supercell, the resistance came within 1.5% of the clean boundary's, and our margin for a real change is twice that. Without the refined run, what the guests add in the main method moved by a median 0.2% of the clean boundary's resistance, and by at most 3%, in 51 cells of 19 cases. A null test at copper's coherent twin was then 3.6% off, so without that run the margin is 7% at a boundary that reflects under a tenth.", "lab_check": "We found no usable measurement of what a known amount of an impurity adds to a boundary's resistance. On elemental metals' clean boundaries this method missed its lab check, as in earlier studies, since real polycrystals resisted up to several times as much.", "the_dilute_site": {"about": "In r²SCAN, PBEsol and RPBE, on r²SCAN's structures, scaled to each method's lattice, at a fixed length and at 0 K. A negative energy favours the boundary over the guest's lowest such site in the bulk. In 20 tests, twice the area moved such an energy by about 0.04 eV on average (3 to 6% of the mean size), and by 0.2 eV at most. The lab check above isn't of these energies.", "sort": "in place of Al", "distance_from_the_boundary's_plane_A": 0.0, "segregation_energy_eV": {"r²SCAN": -0.22, "PBEsol": -0.23, "RPBE": -0.18}}, "by_coverage": [{"guests_per_nm2": 1.08, "guests'_spacing_along_their_rows_and_between_those_A": [9.8, 9.5], "doubts": ["Some of these results are doubtful; see the notes after them."], "results": {"r²SCAN": {"specific_resistance_fOhm_m2": 0.654, "conductance_per_fOhm_m2": 0.596, "perfect_crystal's_ballistic_conductance_per_fOhm_m2": 0.976, "percent_of_channels_reflected": 39.0, "program's_estimate_of_the_k_sum's_error_in_the_conductance_percent": 0.7}, "PBEsol": {"specific_resistance_fOhm_m2": 0.62, "conductance_per_fOhm_m2": 0.6217, "perfect_crystal's_ballistic_conductance_per_fOhm_m2": 1.01, "percent_of_channels_reflected": 38.5, "program's_estimate_of_the_k_sum's_error_in_the_conductance_percent": 0.7}, "LAK": {"specific_resistance_fOhm_m2": 0.664, "conductance_per_fOhm_m2": 0.5852, "perfect_crystal's_ballistic_conductance_per_fOhm_m2": 0.957, "percent_of_channels_reflected": 38.8, "program's_estimate_of_the_k_sum's_error_in_the_conductance_percent": 0.7}}, "clean_boundary's_specific_resistance_fOhm_m2": {"r²SCAN": 0.669, "PBEsol": 0.637, "LAK": 0.677}, "added_resistance_fOhm_m2": {"r²SCAN": -0.015, "PBEsol": -0.018, "LAK": -0.013}, "added_as_percent_of_the_clean": {"r²SCAN": -2, "PBEsol": -3, "LAK": -2}, "agreement": "The change is within our margin of 3% in every method.", "in_r²SCAN": {"guest's_neighbours_within_1.25_times_its_shortest_bonds_A": {"Cu": [2.42, 2.42, 2.5, 2.73], "Al": [2.61, 2.61, 2.79, 2.79, 2.86, 3.01]}, "widening_over_the_clean_boundary_A": -0.02, "grains'_slide_from_the_start_A": 0.0, "largest_change_in_a_distance_under_3.5_A_from_the_start_A": 0.04, "guest's_Bader_charge_e": -0.36}, "notes_on_the_results": {"doubts": ["In r²SCAN and PBEsol and LAK this cell or the clean one lacks the second, refined self-consistent run, so their difference is less sure."]}}, {"guests_per_nm2": 4.34, "guests'_spacing_along_their_rows_and_between_those_A": [4.9, 4.7], "doubts": ["Some of these results are doubtful; see the notes after them."], "results": {"r²SCAN": {"specific_resistance_fOhm_m2": 0.599, "conductance_per_fOhm_m2": 0.6162, "perfect_crystal's_ballistic_conductance_per_fOhm_m2": 0.977, "percent_of_channels_reflected": 36.9, "program's_estimate_of_the_k_sum's_error_in_the_conductance_percent": 0.6}, "PBEsol": {"specific_resistance_fOhm_m2": 0.565, "conductance_per_fOhm_m2": 0.6433, "perfect_crystal's_ballistic_conductance_per_fOhm_m2": 1.01, "percent_of_channels_reflected": 36.4, "program's_estimate_of_the_k_sum's_error_in_the_conductance_percent": 0.6}, "LAK": {"specific_resistance_fOhm_m2": 0.614, "conductance_per_fOhm_m2": 0.6028, "perfect_crystal's_ballistic_conductance_per_fOhm_m2": 0.957, "percent_of_channels_reflected": 37.0, "program's_estimate_of_the_k_sum's_error_in_the_conductance_percent": 0.6}}, "clean_boundary's_specific_resistance_fOhm_m2": {"r²SCAN": 0.669, "PBEsol": 0.637, "LAK": 0.677}, "added_resistance_fOhm_m2": {"r²SCAN": -0.07, "PBEsol": -0.072, "LAK": -0.063}, "added_as_percent_of_the_clean": {"r²SCAN": -10, "PBEsol": -11, "LAK": -9}, "agreement": "All 3 methods with a value have it lower the resistance, by 9% to 11%.", "in_r²SCAN": {"guest's_neighbours_within_1.25_times_its_shortest_bonds_A": {"Cu": [2.43, 2.43, 2.52, 2.74], "Al": [2.62, 2.62, 2.73, 2.73, 2.81, 2.96]}, "widening_over_the_clean_boundary_A": -0.05, "grains'_slide_from_the_start_A": 0.01, "largest_change_in_a_distance_under_3.5_A_from_the_start_A": 0.11, "guest's_Bader_charge_e": -0.4}, "notes_on_the_results": {"doubts": ["In r²SCAN and PBEsol and LAK this cell or the clean one lacks the second, refined self-consistent run, so their difference is less sure."]}}], "the_boundary": {"about": "In r²SCAN, for the clean boundary in the periodic bicrystal. A bond joins unlike atoms within 3.2 Å. An atom is disturbed if its neighbours lie, as a root mean square, over a tenth of the shortest bond from their places in either grain. So small an energy is sensitive to the k-points. ", "lattice_constants_A": [6.001, 6.001, 4.8], "energy_J_m2": 0.232, "excess_volume_A3_per_A2": 0.16, "repeat's_area_A2": 23.1, "the_boundary's_plane_is": "a mirror", "disturbed_atoms_per_nm2": 13.0, "net_bonds_missing_per_nm2": 0.0, "shortest_distances_A": {"bicrystal": {"Al–Al": 2.66, "Al–Cu": 2.4, "Cu–Cu": 2.41}, "bulk": {"Al–Al": 2.7, "Al–Cu": 2.56, "Cu–Cu": 2.4}}}, "structure_at_4.34_guests_per_nm2": {"guest's_place_among_the_atoms_between_counted_from_0": 17, "repeat_in_the_plane_A": [[3.0007, 3.8423, 0.0], [-3.0007, 3.8423, 0.0]], "lower_crystal": {"fills_the_heights_below_A": 2.895, "vectors_A": [[3.0007, 3.8423, 0.0], [-3.0007, 3.8423, 0.0], [0.0, 2.9978, 3.7484]], "atoms_A": [["Cu", 2.999, 5.439, 3.832], ["Cu", 2.999, 6.938, 5.706], ["Al", 6.956, 3.943, 3.491], ["Al", 2.044, 4.591, 6.046], ["Al", 3.955, 3.092, 4.172], ["Al", 5.044, 5.442, 5.366]]}, "atoms_between_A": [["Al", 0.96, 3.938, 3.485], ["Cu", 0.002, 1.594, 3.822], ["Al", -2.041, 3.094, 4.181], ["Al", -0.949, 5.431, 5.362], ["Cu", 0.017, 3.087, 5.698], ["Al", 2.066, 4.579, 6.038], ["Al", -2.024, 3.083, 7.224], ["Cu", 0.023, 4.58, 7.573], ["Al", 0.978, 2.231, 7.906], ["Al", 2.073, 4.572, 9.1], ["Cu", 0.024, 6.066, 9.448], ["Al", -0.935, 3.722, 9.774], ["Al", 0.946, 2.224, 10.969], ["Cu", -2.94, 3.747, 11.298], ["Al", 0.962, 5.152, 11.672], ["Al", -1.075, 3.666, 13.251], ["Cu", -0.046, 1.409, 13.25], ["Zn", 2.161, 2.624, 13.251], ["Al", 0.962, 5.152, 14.829], ["Cu", -2.94, 3.747, 15.203], ["Al", 0.946, 2.224, 15.532], ["Al", -0.935, 3.723, 16.728], ["Cu", 0.023, 6.066, 17.053], ["Al", 2.072, 4.572, 17.401], ["Al", 0.977, 2.231, 18.595], ["Cu", 0.023, 4.581, 18.928], ["Al", -2.025, 3.084, 19.277], ["Al", 2.065, 4.58, 20.463], ["Cu", 0.016, 3.088, 20.803], ["Al", -0.949, 5.432, 21.139], ["Al", -2.042, 3.095, 22.32], ["Cu", 0.001, 1.595, 22.68], ["Al", 0.959, 3.939, 23.016]], "upper_crystal": {"fills_the_heights_above_A": 23.607, "vectors_A": [[-3.0007, -3.8423, 0.0], [3.0007, -3.8423, 0.0], [0.0, -2.9978, 3.7484]], "atoms_A": [["Cu", 5.999, 3.097, 20.795], ["Cu", 5.999, 1.598, 22.669], ["Al", 2.043, 4.592, 20.455], ["Al", 6.955, 3.944, 23.01], ["Al", 5.044, 5.443, 21.135], ["Al", 3.954, 3.093, 22.329]]}}, "run_times": ["r²SCAN relaxation between two leads, in our DFT code (57 atoms): 10 s on one H200.", "r²SCAN relaxation of a bicrystal and its third vector, in our DFT code (168 atoms): 219 s on 32 vCPUs (Intel Xeon).", "r²SCAN relaxation of a bicrystal and its third vector, in our DFT code (168 atoms): 11 s on one H200.", "r²SCAN relaxation between two leads, in our DFT code (228 atoms): 17 s on one H100.", "r²SCAN transmission in our DFT code, 2 runs (81 to 324 atoms): 103 to 469 s each on one H100.", "PBEsol transmission in our DFT code, 2 runs (81 to 324 atoms): 86 to 389 s each on one H100.", "LAK transmission in our DFT code, 2 runs (81 to 324 atoms): 136 to 607 s each on one H100.", "r²SCAN transmission in our DFT code (81 atoms): 820 s on 32 vCPUs (Intel Xeon).", "PBEsol transmission in our DFT code (81 atoms): 2,052 s on 32 vCPUs (Intel Xeon).", "LAK transmission in our DFT code (81 atoms): 1,171 s on 32 vCPUs (AMD EPYC).", "r²SCAN relaxation of a bicrystal and its third vector, in our DFT code, 2 runs (42 atoms): 17 to 43 s each on 16 vCPUs (AMD EPYC).", "r²SCAN relaxation between two leads, in our DFT code (57 atoms): 74 s on 32 vCPUs (Intel Xeon)."]}